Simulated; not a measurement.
{"material": "A free film of monoclinic (P2₁/c) HfO2 with (011) faces, 8 layers of cations thick, at its crystal's own lattice, with 3 × (O replaced by NH) on each face of the cell", "series": ["A free film of monoclinic (P2₁/c) HfO2 with (011) faces, 8 layers of cations thick, at its crystal's own lattice, with both faces ended alike. What changes is the ending.", "A free film of monoclinic (P2₁/c) HfO2 with (011) faces, 8 layers of cations thick, at its crystal's own lattice, with n × (O replaced by NH) on each face of the cell. What changes is the number n.", "A free film of a compound in the phase monoclinic (P2₁/c) with (011) faces, 8 layers of cations thick, at its crystal's own lattice, with 3 × (O replaced by NH) on each face of the cell. What changes is the compound.", "A free film of HfO2 with faces that come from the fluorite cube's {110}, 8 layers of cations thick, at its crystal's own lattice, with 3 × (O replaced by NH) on each face of the cell. What changes is the phase and its face."], "method": "Plane-wave PAW DFT in VASP 6.6.1, with static nuclei and a 600 eV cutoff, on a neutral periodic film of Hf16O26N6H6 with 14 Å of vacuum and a dipole correction. It was cut from the crystal's r²SCAN+rVV10 structure (indexed on a cell of 5.087, 5.183 and 5.249 Å at 90.0°, 99.3° and 90.0°), with a face of 5.087 × 7.377 Å at 83.4°. Energies are on a 3×1 k-mesh that is shifted off Γ. Levels are on a 2×2 one with Γ, which can miss a band's edge, and so are HSE06's energies, as differences from r²SCAN+rVV10's. One-shot HSE06 is HSE06's energy and levels on r²SCAN+rVV10's orbitals, without self-consistency. There is no vibrational energy, substrate or electrode. The learned potential PET-MAD, with an electrostatic term of ours, relaxed 1139 arrangements of a face on 2 cuts of the crystal, with the inside held, and then 51 whole films. With its steps, r²SCAN+rVV10 relaxed 2 structures, and this is the lowest that keeps the phase. The others ended +0.21 eV from it. No larger cell was searched, and no other phase unless the film fell into it. Every atom was free, with no symmetry. The other functionals' values are single points on that structure and on its crystal's. By our own marks, a film keeps its phase if at most a twentieth of its middle layers' bonds break, as few are new, and as vectors they lie within 0.42 Å of the crystal's on average. A bond that moves by over 1.2 Å counts as broken.", "known_errors": ["We have no measured energy for this sort of ending.", "The crystals' ionisation energies in HSE06, one-shot or self-consistent, against 9 from photoemission on oxides and GaN: 7% off on average (our mark is 10%), and 3 are too large in size; the changes between them are 71% off (mark 50%), and 24 of 27 go the right way. This missed our marks.", "A search with twice the effort, from another seed, found a lower form, by over 0.02 J/m², in 3 of 34 films with an ending or moved ions that keep their phase. The largest gain was 0.09 J/m², or 8% of their mean surface energy.", "The records give the forms so found, but a film with no such start may have missed as much.", "With hydrogen on the faces, the levels depend on which of several nearly tied arrangements is lowest. In 33 of our first 94 watered films with several forms, those within 0.1 eV of each other differed by over 0.5 eV in the vacuum's step, and by up to 1.9 eV, or 30% of an ionisation energy.", "In PBEsol, Quantum ESPRESSO's energies for each area differ from VASP's by 1.1% on average, in 82 of our bare films.", "On average over the 348 of our bare HfO2 films that had both, one-shot HSE06 differs from self-consistent HSE06 by 0.3% in the energy for each area, +0.05 eV (+0.6%) in the ionisation energy and +0.13 eV (+2.5%) in the gap.", "Another code, our DFT code, with its own PAW files, puts the polar, antipolar and tetragonal crystals' r²SCAN+rVV10 energies over the monoclinic's within 2.1 meV per cation of VASP's, and within 3.5%."], "thickness_at_the_crystal's_density_nm": 1.47, "r²SCAN+rVV10_phase": "Of the 78 bonds that its middle has as cut, it has broken 0, and it has made 0 new. As vectors they lie 0.05 Å from the crystal's. The coordination there is 6.7. So it keeps its phase.", "energies": {"about": "The film's energy over that of its crystal and the gases, for the area of its two faces, so it's their mean. The cell takes up 6 NH3 and gives off 6 H2O, as free molecules at 0 K.", "surface_energy_J_per_m2": {"r²SCAN+rVV10": 3.178, "r²SCAN": 2.99, "PBEsol": 2.719, "LDA": 2.915, "one-shot HSE06": 2.743, "HSE06": 2.737, "spread_as_percent_of_the_main_value": 14}, "the_compound's_usual_phase": "monoclinic (P2₁/c)", "the_film's_energy_over_that_phase's_crystal_and_the_gases_meV_per_cation": {"r²SCAN+rVV10": 924.3, "r²SCAN": 869.6, "PBEsol": 790.7, "LDA": 847.8, "one-shot HSE06": 797.6, "HSE06": 795.8}, "coverage": "8.05 × (O replaced by NH) per nm²", "energy_of_the_change_from_the_bare_film_eV": {"for": "each (O replaced by NH)", "r²SCAN+rVV10": 0.926, "r²SCAN": 0.96, "PBEsol": 0.841, "LDA": 0.84, "one-shot HSE06": 0.875, "HSE06": 0.874, "methods_agree_on_the_sign": "yes"}}, "r²SCAN+rVV10_stress": {"about": "The film's stress beyond its crystal's, as the mean of its two faces. It's positive where a face would shrink, and x is along the cell's first axis.", "surface_stress_N_per_m": {"xx": -2.51, "yy": 2.3, "xy": 0.69}}, "levels_eV": {"the_top's_vacuum_over_the_bottom's": {"r²SCAN+rVV10": -0.01, "r²SCAN": -0.01, "PBEsol": -0.01, "LDA": -0.01, "HSE06": -0.01}, "about_the_edges": "Against the vacuum beside each face. The film's own edges are its last filled and first empty levels, wherever in the film they lie. The crystal's edges are those of the bulk, placed by the mean potential at the middle layers' cations, so they leave out surface states and confinement.", "the_film's_own_edges": {"r²SCAN+rVV10": {"top": {"ionisation_energy": 5.38, "electron_affinity": 1.37}, "bottom": {"ionisation_energy": 5.39, "electron_affinity": 1.38}, "gap": 4.01}, "one-shot HSE06": {"top": {"ionisation_energy": 5.97, "electron_affinity": 1.17}, "bottom": {"ionisation_energy": 5.98, "electron_affinity": 1.17}, "gap": 4.8}, "HSE06": {"top": {"ionisation_energy": 5.88, "electron_affinity": 1.18}, "bottom": {"ionisation_energy": 5.88, "electron_affinity": 1.18}, "gap": 4.7}}, "the_crystal's_edges": {"r²SCAN+rVV10": {"top": {"ionisation_energy": 5.6, "electron_affinity": 1.05}, "bottom": {"ionisation_energy": 5.61, "electron_affinity": 1.05}, "gap": 4.56}, "one-shot HSE06": {"top": {"ionisation_energy": 6.34, "electron_affinity": 0.59}, "bottom": {"ionisation_energy": 6.34, "electron_affinity": 0.59}, "gap": 5.75}, "HSE06": {"top": {"ionisation_energy": 6.2, "electron_affinity": 0.55}, "bottom": {"ionisation_energy": 6.21, "electron_affinity": 0.55}, "gap": 5.65}}, "change_in_the_crystal's_ionisation_energy_from_the_bare_film_as_the_faces'_mean": {"r²SCAN+rVV10": -0.75, "one-shot HSE06": -0.76, "HSE06": -0.82, "methods_agree_on_the_sign": "yes"}}, "r²SCAN+rVV10_structure": {"about": "Coordinations are Hoppe's effective ones, with their weighted bond lengths. An anion's charge is Bader's, with its hydrogens'. A face's anions are those down to 1.2 Å under its outer layer of cations.", "space_group_within_0.05_A": "P-1", "its_cut_leaves_two_like_faces": true, "the_crystal": {"coordination": 6.8, "bond_A": 2.125, "bader_charge_e": 2.65, "anions": ["4 O on 3 cations at 2.08 Å, -1.30 e", "4 O on 4 cations at 2.19 Å, -1.35 e"]}, "layers_of_cations_from_the_top": {"coordination": [5.3, 6.4, 6.7, 6.7, 6.7, 6.7, 6.4, 5.3], "bond_A": [2.09, 2.145, 2.127, 2.123, 2.123, 2.127, 2.145, 2.09], "bader_charge_e": [2.5, 2.58, 2.64, 2.65, 2.65, 2.64, 2.58, 2.5]}, "spacings_between_them_A": [1.353, 2.17, 1.517, 2.146, 1.517, 2.17, 1.353], "their_changes_from_the_crystal's_percent": [-11.2, 1.4, -0.4, 0.3, -0.4, 1.4, -11.2], "each_face's_anions_and_any_foreign_ones_inside": {"top": ["1 NH on 3 cations at 2.29 Å, -1.25 e", "1 NH2 on 2 cations at 2.30 Å, -0.62 e", "3 O on 3 cations at 2.11 Å, -1.33 e"], "bottom": ["1 NH on 3 cations at 2.29 Å, -1.25 e", "1 NH2 on 2 cations at 2.30 Å, -0.62 e", "3 O on 3 cations at 2.11 Å, -1.33 e"], "inside": ["2 N on 4 cations at 2.11 Å, -1.64 e"]}, "cell_A": [[5.087, 0.0, 0.0], [0.849, 7.328, 0.0], [0.0, 0.0, 29.2]], "fractional_positions": {"H": "0.2306 0.6069 0.7603; 0.1271 0.4079 0.7537; 0.9998 0.1123 0.7520; 0.9161 0.3923 0.2479; 0.7885 0.0969 0.2463; 0.6853 0.8979 0.2397", "N": "0.2537 0.4920 0.7410; 0.8328 0.1254 0.7326; 0.8065 0.8782 0.6528; 0.1090 0.6265 0.3472; 0.0831 0.3791 0.2674; 0.6620 0.0127 0.2590", "O": "0.7507 0.6331 0.7203; 0.2492 0.8374 0.6946; 0.3883 0.1616 0.6928; 0.9113 0.3603 0.6588; 0.4265 0.4922 0.6492; 0.3176 0.0012 0.6040; 0.9496 0.6151 0.5978; 0.8436 0.1429 0.5924; 0.4879 0.6610 0.5636; 0.3449 0.3398 0.5624; 0.9912 0.8624 0.5328; 0.8856 0.3827 0.5277; 0.5149 0.0016 0.5222; 0.4006 0.5033 0.4778; 0.0299 0.1221 0.4723; 0.9243 0.6425 0.4672; 0.5706 0.1650 0.4376; 0.4276 0.8438 0.4364; 0.0719 0.3620 0.4076; 0.9660 0.8896 0.4021; 0.5980 0.5037 0.3960; 0.4890 0.0123 0.3508; 0.0044 0.1444 0.3412; 0.5272 0.3430 0.3073; 0.6664 0.6672 0.3054; 0.1650 0.8716 0.2797", "Hf": "0.6119 0.9082 0.7106; 0.6036 0.3725 0.7082; 0.0601 0.6243 0.6692; 0.0737 0.0817 0.6568; 0.6713 0.4179 0.5940; 0.6826 0.8746 0.5835; 0.1535 0.1263 0.5419; 0.1598 0.5842 0.5316; 0.7557 0.9206 0.4684; 0.7619 0.3786 0.4581; 0.2329 0.6303 0.4165; 0.2442 0.0869 0.4060; 0.8418 0.4230 0.3432; 0.8555 0.8804 0.3308; 0.3121 0.1320 0.2918; 0.3038 0.5964 0.2894"}}, "run_times": ["a crystal's r²SCAN+rVV10 relaxation in VASP, with steps from PET-MAD (12 atoms): 473 s on 16 vCPUs (AMD EPYC).", "a search of the faces with the learned potential PET-MAD, 7 runs (48 to 54 atoms): 98 to 428 s each on 16 vCPUs (AMD EPYC, Intel Xeon).", "a film's r²SCAN+rVV10 relaxation in VASP, with steps from PET-MAD, 3 runs (48 to 54 atoms): 456 to 1,484 s each on 16 vCPUs (AMD EPYC, Intel Xeon).", "relaxations with the learned potential PET-MAD, 5 runs (48 to 54 atoms): 20 to 52 s each on 8 vCPUs (AMD EPYC).", "a film's single points in VASP, in r²SCAN+rVV10, r²SCAN, PBEsol and the LDA, with Bader's charges by critic2, 2 runs (48 to 54 atoms): 890 to 907 s each on 16 vCPUs (AMD EPYC).", "a film's one-shot HSE06 single point in VASP, after one in r²SCAN+rVV10, 2 runs (48 to 54 atoms): 457 to 734 s each on 16 vCPUs (AMD EPYC, Intel Xeon).", "a film's HSE06 single point in VASP, after one in r²SCAN+rVV10, 2 runs (48 to 54 atoms): 3,229 to 5,405 s each on 32 vCPUs (AMD EPYC, Intel Xeon).", "a crystal's single points in VASP, in r²SCAN+rVV10, r²SCAN, PBEsol and the LDA, with Bader's charges by critic2 (12 atoms): 224 s on 8 vCPUs (AMD EPYC).", "a crystal's one-shot HSE06 single point in VASP, after one in r²SCAN+rVV10, 2 runs (12 atoms): 135 to 172 s each on 8 vCPUs (AMD EPYC).", "a crystal's HSE06 single point in VASP, after one in r²SCAN+rVV10, 2 runs (12 atoms): 583 to 598 s each on 32 vCPUs (AMD EPYC).", "a crystal's single points in VASP, in r²SCAN+rVV10, r²SCAN, PBEsol and the LDA, with Bader's charges by critic2 (12 atoms): 176 s on 16 vCPUs (AMD EPYC).", "a molecule's r²SCAN+rVV10 relaxation in VASP, and its single points in the other functionals, 2 runs (3 to 4 atoms): 344 to 457 s each on 16 vCPUs (AMD EPYC, Intel Xeon)."]}